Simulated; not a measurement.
{"title": "Selective deposition: MoO₂(acac)₂ [bis(acetylacetonato)dioxomolybdenum] on a layer of the inhibitor SiMe₃(NMe₂) [(dimethylamino)trimethylsilane] on bare Mo(110)", "layer": {"each_molecule_binds_by": "SiMe₃(NMe₂) → SiC₅H₁₄N* + ½ H₂", "molecules_in_the_full_cell": 3, "molecules_per_nm2": 2.0, "note": "The layer is taken as given here, whether or not it would form and last at a process's temperature."}, "notation": "A star marks what is bound to the surface, and an inhibitor's group is written as its formula in square brackets.", "series": [{"series": "Selective deposition: MoO₂(acac)₂ [bis(acetylacetonato)dioxomolybdenum] on a layer of SiMe₃(NMe₂) [(dimethylamino)trimethylsilane] on each surface", "what_changes": "the surface"}, {"series": "Selective deposition: each precursor on a layer of SiMe₃(NMe₂) [(dimethylamino)trimethylsilane] on bare Mo(110)", "what_changes": "the precursor"}, {"series": "Selective deposition: MoO₂(acac)₂ [bis(acetylacetonato)dioxomolybdenum] on a layer of each inhibitor on bare Mo(110)", "what_changes": "the inhibitor"}], "method": {"slab": "The slab was cut from the bulk crystal, with 4 atomic layers. The lowest 2 are held at the bulk's places. Its pattern was then repeated in a wider cell. Learned potentials proposed the layer's packing. For this record DFT relaxed all but the 44 held atoms of the slab's 151 (Mo₈₈Si₃C₁₅H₄₂N₃), in a periodic cell of 12.96 by 13.34 Å at 117° (1.54 nm²) that is 30 Å high. Those atoms and that height are the full layer's.", "dft": "Plane-wave PAW DFT, with a cutoff of 540 eV (around which the plane waves fade out), a 2×2 mesh of k-points shifted from Γ by 0.5 and 0.5 of a step, Gaussian smearing of 0.2 eV and a dipole correction. Each gas is one molecule in a box, at the same cutoff. Structures were converged on r²SCAN+rVV10's own forces, to 0.05 eV/Å, or at worst 0.1, unless a doubt says otherwise, by our optimiser, in which a learned potential only chooses the next point. Each energy is then a single point with a search for lower electronic states, magnetic ones included. The values in optB88-vdW and rev-vdW-DF2 are such single points on r²SCAN+rVV10's structures, and not those methods' own minima or saddles.", "search": "The structures were proposed by the potential PET-MAD (PET-MAD-S 1.6, learned from r²SCAN without spin), with D3(BJ) added. For binding, the whole precursor was dropped on the layer from up to 32 starts, and the lowest were briefly annealed with the layer. A reaction's own start counts as bound too, unless the potential's way in to it has a hump that would hinder it. A lower start behind such a hump is noted, or listed as a reaction if it binds by over 1.8 eV. Each search's energies count from the lowest, in DFT, of a few forms of the layer alone, among them any lower one that it had itself made. These reactions were searched, unless a note says otherwise: the sort that is fastest on the clean face and up to two others, at the roomiest places that the layer leaves, and the likeliest of a few sorts of attack on the inhibitor. For each, the precursor was lowered into the layer from up to 32 starts, held with its bonds half made, and annealed. The lowest structures were climbed to saddles, or scanned along those bonds. Where the top was low, the precursor was also drawn back out by stages, to look for a higher point on its way in. DFT then converged the best path's top and its products, but didn't follow the path between them. A saddle has a negative curvature in DFT along the reacting bonds, and may have soft unstable motions besides. Where none was reached, the top is a structure that springs held, without the springs' energy, which can lie above or below the true saddle. Where the way in has a top too, the values are for the one whose free energy at 500 K is estimated to be higher, and each rate takes whichever is higher by its own method and temperature. A second learned potential also annealed some of the best structures, and its structure is used where DFT found that clearly lower. A lower pose or path, or another reaction altogether, may exist.", "warnings": "The optimiser's points go through the program's interface for dynamics, which can warn of a trajectory's energy whenever the search jumps to an unrelated structure. A real change of electronic state at a given structure shows against its single point, and is then listed as a doubt.", "states": "All of these are r²SCAN+rVV10's, unless a key names another method. An atom's number is its place in the cell, and a bonded neighbour is any atom within about 1.3 times the sum of the covalent radii, which at a saddle can be a mere contact. Energies count from the surface before the step, with any arriving gas far away. Atoms' moments are Hirshfeld's. The dipole is the whole cell's, and is positive where its positive end is on top. The room above a site is the mean distance to the inhibitors' nearest heavy atom from points 1.5, 3 and 4.5 Å above it, each counted up to 6 Å. Positions are those of the precursor and the atoms that hold it, with the vacuum along +z.", "rates": "Rates are by transition-state theory, from each named method's energies on r²SCAN+rVV10's structures, with a value for each temperature. The spread is the range of the methods' logarithms. rev-vdW-DF2 and optB88-vdW are close kin, so their agreement shows little. Gases are ideal, with their translation, rigid rotation, symmetry number and spin. Estimated vibrations come from a rule of ours, which turns a gas's rigid motions into soft vibrations and is fitted to calculated ones, so their prefactors are only typical ones. On 919 calculated states, most of them outside that fit, it misses the free energy's thermal part by 12% on average (about 13-fold in a rate at 280 °C), and by far more with bulky ligands, so it's shifted to match a like calculated state where there is one. For a bulky precursor that is bonded or reacting on an insulator's layer, that shift instead comes from fits of ours to how tightly its structure is held, made on about 4,000 calculated states. With each face left out in turn, they miss those states' thermal part by 5% on average (about threefold in a rate at 250 °C). They're less sure in the most crowded states, and at a top that is no saddle. On a conductor's layer the same fits are used, and are less sure, since they were made on insulators. They're corrected there by half of their mean miss on the clean face, for that precursor or else for others. Every site is taken to cover 0.2 nm², to match the calculated one, to ignore its neighbours and to trap each molecule that strikes it while it's empty. Desorption follows from that by detailed balance. “At once” marks a constant over kT/h, about 10¹³ s⁻¹, where this theory fails and no spread is given. A reaction's rate is how fast an unreacted site is converted for good, if that were its only reaction. A product can fall back until its by-product leaves, or until a further step uses it up, which is assumed to take a second. Only the time that a site spends unreacted is counted, so a rate can exceed that step's. An H atom that splits off an arriving molecule on a metal is assumed not to return. The rate includes the wait for a molecule, so it can't exceed the collisions, and methods that all reach that limit may still differ on the barrier. Tunnelling, other conformers and a weakly bound molecule's free gliding are left out, so the spread isn't the whole error. These are single steps on an ideal face, and not rates of growth."}, "known_errors": ["This method's transition states missed our check against measurements: r²SCAN+rVV10 put 18 of 19, mostly of small molecules on silicon and metals, lower against the gas than experiments do, and was off by 0.38 eV on average (76% of their mean size, or 3.7 decades in a rate at 250 °C), and rev-vdW-DF2 by 0.30 eV (59%). A second check judged r²SCAN+rVV10's mean errors by pass marks that we fixed beforehand. Its measurements are mostly of small molecules, and its desorptions mostly of weakly bound ones, near 200 K. The 55 free-energy barriers to desorption from metals were 22% off, mostly too high, which passes, but is no better than guessing one value for all (rev-vdW-DF2 was 30% off, mostly too low, and misses). Without Au and Ag r²SCAN+rVV10's error is 32%, which would miss. The 31 on bare oxides and graphite were 18% off, which passes (rev-vdW-DF2 was 29% off, and misses). The 20 prefactors of desorption were 1.5 decades off, mostly too high, which only just passes, but is no better than guessing one value for all. The 16 free-energy barriers to a first reaction on metals were 26% off, mostly too low, which misses (rev-vdW-DF2 was 26% off, mostly too low, and misses). The 14 free-energy barriers to a layer's decomposition on metals were 51% off, mostly too high, which misses, and is no better than guessing one value for all (rev-vdW-DF2 was 50% off, and misses). The worst was four times too high, in a perfect layer that left its fragments no free site, and 3 more layers gave no value. The 10 chances that a precursor reacts at a collision were 4.2 decades off, too high in 8, which misses, and is no better than guessing one value for all (rev-vdW-DF2 was 4.0 decades off, too high in 8, and misses). About half of those references are our estimates from the dose that saturates a face, whereas the calculation is for its best site. The 12 chances that H₂ or CH₄ reacts at a collision with a metal were 1.6 decades off, too high in 12, which passes (rev-vdW-DF2 was 1.0 decades off, too high in 10, and passes). The 43 full layers' densities were 27% off, which misses. On metals the outcome was right for 42 of 43 molecules that react on heating, and 18 of 27 that leave whole, which misses. Another 5 of its slowest cases hadn't ended. No rate was checked for a precursor of Mo, Ru or Hf, on a native oxide, or for any precursor on a layer.", "The layer is one packing in a small periodic cell, on an ideal slab, and a missing molecule repeats in every cell. A real layer has a range of gaps, and boundaries and dirt, and can spread aside to make room. A co-reactant can also change it, as by hydrolysing a silane's remaining ligands. So these numbers don't say whether a real film grows. No barrier in a layer has been checked against a measurement.", "Forty cases on layers were searched again, from another seed and with twice the effort. In r²SCAN+rVV10, 76 bound states moved by 0.06 eV on average (5% of the binding), and three were lower by 0.2 to 0.9 eV. 126 reactions' tops moved by 0.15 eV (13% of their mean distance from the gas's level): 12 were lower by 0.2 to 1.3 eV, and 14 higher by 0.2 to 1.0. So the fastest rate at 250 °C moved over a hundredfold on 17 of 75 faces. Both searches share their potentials and their rules for sites, and can miss the same path.", "Outside the rates, energies are electronic ones, extrapolated to no smearing, with no zero-point, thermal or entropy terms and no spin–orbit coupling. They hold for this slab and coverage, and the slab's size wasn't varied for this case.", "These are calculated steps on ideal slabs, and no forecast of whether or where a film grows, even where the methods agree. A rule that we built on such steps called 22 of 50 published cases of selective deposition rightly (44%), where always saying “no selectivity” gets 25."], "on_the_full_layer": {"the_layer_alone": {"room_above_the_roomiest_site_Å": 2.6, "work_function_eV": 2.84, "dipole_e_Å": 1.72}, "binding": {"doubts": ["Some of these results are doubtful; see the notes after them."], "value": {"quantity": "adsorption energy of the whole precursor, which is negative where it binds", "eV": {"r²SCAN+rVV10": -3.69, "optB88-vdW": -3.23, "rev-vdW-DF2": -2.88}, "agreement": "The slab's 3 methods with dispersion agree on the sign, and span 0.81 eV, or 22% of r²SCAN+rVV10's value."}, "held_by": "bonding of its Mo to the face's Mo and bonding of its O to the face's Mo", "shortest_distances_Å": {"its O to the face's Mo": 2.06, "its Mo to the face's Mo": 2.47}, "height_of_its_Mo_above_the_undisturbed_layer's_highest_heavy_atom_Å": -2.1, "bader_charge_of_the_bound_molecule_e": -2.18, "notes_on_the_results": {"doubts": ["The search moved inhibitors by up to 2.8 Å across the face, and the energies include that. No barrier to those moves was calculated, so the layer may block more than this shows."]}}, "reactions": [{"sort": "scission of one of its C–H bonds", "equation": "MoO₂(acac)₂ → C₁₀H₁₃MoO₆* + H*, by C–H scission", "outcome": "DFT converged a saddle.", "doubts": ["Some of these results are doubtful; see the notes after them."], "values": [{"quantity": "energy of the saddle, from the layer and the gas apart", "eV": {"r²SCAN+rVV10": -3.23, "optB88-vdW": -2.77, "rev-vdW-DF2": -2.58}, "agreement": "The slab's 3 methods with dispersion agree on the sign, and span 0.65 eV, or 20% of r²SCAN+rVV10's value."}, {"quantity": "barrier, from the bound precursor to the saddle", "eV": {"r²SCAN+rVV10": 0.47, "optB88-vdW": 0.45, "rev-vdW-DF2": 0.29}, "agreement": "The slab's 3 methods with dispersion span 0.18 eV, or 38% of r²SCAN+rVV10's value."}, {"quantity": "that top less the same reaction's on the clean face, each from its own reactants apart, in its own cell and at its own best site, which needn't be the same one", "eV": {"r²SCAN+rVV10": 3.31, "optB88-vdW": 2.96, "rev-vdW-DF2": 3.25}, "agreement": "The slab's 3 methods with dispersion agree on the sign, and span 0.35 eV, or 11% of r²SCAN+rVV10's value."}, {"quantity": "reaction energy with all the products on the surface, from the layer and the gas apart", "eV": {"r²SCAN+rVV10": -5.42, "optB88-vdW": -4.74, "rev-vdW-DF2": -4.58}, "agreement": "The slab's 3 methods with dispersion agree on the sign, and span 0.84 eV, or 15% of r²SCAN+rVV10's value."}], "states": [{"state": "the reaction's top", "energy_eV": -3.23, "lengths_Å": {"C174–H182": 1.47, "H182–Mo88": 1.85, "C174–Mo88": 2.43}, "height_of_its_Mo_above_the_undisturbed_layer's_highest_heavy_atom_Å": -2.6, "bonded_neighbours_Å": {"Mo88": "H182 1.85, H180 2.13, C174 2.43, 10 Mo at 2.64 to 3.20", "C174": "H181 1.08, H180 1.14, C173 1.42, Mo88 2.43", "H182": "Mo88 1.85"}, "bader_charges_e": {"Mo88": 0.2, "C174": -0.21, "H182": -0.13}, "work_function_eV": 2.61, "dipole_e_Å": 1.9}, {"state": "the products on the surface", "energy_eV": -5.42, "lengths_Å": {"C174–H182": 3.21, "H182–Mo88": 2.02, "C174–Mo88": 2.3}, "height_of_its_Mo_above_the_undisturbed_layer's_highest_heavy_atom_Å": -2.4, "bonded_neighbours_Å": {"Mo88": "H182 2.02, C173 2.24, C174 2.30, 10 Mo at 2.68 to 3.18", "C174": "H181 1.09, H180 1.12, C173 1.51, Mo88 2.30, Mo84 2.40, Mo71 2.43", "H182": "Mo68 1.90, Mo86 1.99, Mo88 2.02"}, "bader_charges_e": {"Mo88": 0.43, "C174": -0.5, "H182": -0.47}, "moments_muB": {"cell": 0.95, "Mo88": 0.0, "C174": 0.0, "H182": 0.0}, "work_function_eV": 2.82, "dipole_e_Å": 1.72}], "positions_Å": {"the reaction's top": "Mo70 16.35 6.01 12.68; Mo73 14.16 8.17 12.77; Mo74 13.71 5.33 12.60; Mo77 11.90 10.21 12.64; Mo78 11.35 7.49 12.62; Mo79 11.09 4.84 12.64; Mo88 10.74 2.22 12.64; Mo152 12.79 6.61 14.83; O153 14.74 6.46 13.99; O154 12.45 8.55 14.00; C155 9.76 7.44 17.88; C156 11.11 7.42 17.24; O157 11.14 6.99 16.05; C158 12.23 7.78 18.00; C159 13.53 7.85 17.49; C160 14.67 8.01 18.45; O161 13.82 7.80 16.25; H162 9.01 7.71 17.14; H163 9.53 6.44 18.25; H164 9.71 8.13 18.73; H165 12.08 7.98 19.05; H166 14.32 8.15 19.47; H167 15.31 8.85 18.17; H168 15.29 7.11 18.40; C169 13.65 4.48 18.48; C170 12.98 4.57 17.14; O171 13.57 5.32 16.27; C172 11.83 3.86 16.87; C173 11.29 3.82 15.56; C174 10.73 2.63 15.04; O175 11.43 4.82 14.72; H176 13.38 5.37 19.07; H177 14.73 4.49 18.36; H178 13.34 3.60 19.04; H179 11.45 3.16 17.60; H180 9.78 2.82 14.44; H181 10.63 1.81 15.74; H182 11.83 2.25 14.14"}, "notes_on_the_results": {"doubts": ["Its saddle wasn't followed down to the reactants and the products.", "Its own way in had a hump, which isn't counted, since in the learned potential another pose gets to the face more easily. No path between the two was searched.", "The search moved inhibitors by up to 2.8 Å across the face, and the energies include that. No barrier to those moves was calculated, so the layer may block more than this shows."]}}, {"sort": "scission of its Mo–O bond", "equation": "MoO₂(acac)₂ → MoO(acac)₂* + O*", "outcome": "Its products didn't keep their bonds as DFT relaxed them."}, {"sort": "an attack at the N that anchors the inhibitor, with a ligand going to the face's Mo", "equation": "[C₅H₁₄NSi]* + MoO₂(acac)₂ → acac* + [C₅H₁₄NSi]MoO₂(acac)*", "outcome": "Its products didn't keep their bonds as DFT relaxed them."}], "note_on_the_rates": "The bound precursor hardly leaves at these temperatures, so its metal is taken up however slowly it then reacts.", "rates": {"celsius": [150, 250, 350], "gas_pressure_Pa": 10, "log10_collisions_with_a_site_per_second": [4.2, 4.1, 4.1], "the_whole_molecule": {"vibrations": "estimated", "entropy_of_adsorption_J_per_mol_K_at_250_C_and_1_bar": -295, "desorption": {"log10_prefactor_per_second_at_250_C": 23.3, "arrhenius_activation_energy_eV_at_250_C": {"r²SCAN+rVV10": 3.65, "rev-vdW-DF2": 2.83, "optB88-vdW": 3.18}, "log10_rate_constant_per_second": {"r²SCAN+rVV10": [-20.1, -11.8, -6.2], "rev-vdW-DF2": [-10.4, -3.9, 0.4], "optB88-vdW": [-14.6, -7.3, -2.4], "spread": [9.7, 7.9, 6.6]}}, "log10_share_of_sites_taken_if_it_did_not_react": {"r²SCAN+rVV10": [0.0, 0.0, 0.0], "rev-vdW-DF2": [0.0, 0.0, 0.0], "optB88-vdW": [0.0, 0.0, 0.0], "spread": [0.0, 0.0, 0.0]}}, "reactions": [{"equation": "MoO₂(acac)₂ → C₁₀H₁₃MoO₆* + H*, by C–H scission", "vibrations": "estimated", "over_its_transition_state_from_the_bound_molecule": {"log10_prefactor_per_second_at_250_C": 11.8, "arrhenius_activation_energy_eV_at_250_C": {"r²SCAN+rVV10": 0.35, "rev-vdW-DF2": 0.18, "optB88-vdW": 0.34}, "log10_rate_constant_per_second": {"r²SCAN+rVV10": [7.6, 8.4, 9.0], "rev-vdW-DF2": [9.7, 10.1, 10.4], "optB88-vdW": [7.8, 8.5, 9.1], "spread": [2.1, 1.7, 1.4]}}, "log10_reverse_rate_constant_per_second": {"r²SCAN+rVV10": [-13.2, -8.3, -4.9], "rev-vdW-DF2": [-10.8, -6.4, -3.3], "optB88-vdW": [-10.5, -6.1, -3.1], "spread": [2.7, 2.2, 1.8]}, "log10_chance_that_a_colliding_molecule_reacts_before_it_leaves": {"r²SCAN+rVV10": [0.0, 0.0, 0.0], "rev-vdW-DF2": [0.0, 0.0, 0.0], "optB88-vdW": [0.0, 0.0, 0.0], "spread": [0.0, 0.0, 0.0]}, "log10_rate_per_site_per_second": {"r²SCAN+rVV10": [4.2, 4.1, 4.1], "rev-vdW-DF2": [4.2, 4.1, 4.1], "optB88-vdW": [4.2, 4.1, 4.1], "spread": [0.0, 0.0, 0.0]}}]}}, "on_the_layer_with_one_molecule_missing": {"the_layer_alone": {"room_above_the_roomiest_site_Å": 4.4, "work_function_eV": 3.23, "dipole_e_Å": 1.4}, "binding": {"value": {"quantity": "adsorption energy of the whole precursor, which is negative where it binds", "eV": {"r²SCAN+rVV10": -5.73, "optB88-vdW": -5.21, "rev-vdW-DF2": -5.1}, "agreement": "The slab's 3 methods with dispersion agree on the sign, and span 0.63 eV, or 11% of r²SCAN+rVV10's value."}, "held_by": "bonding of its O to the face's Mo, bonding of its Mo to the face's Mo and bonding of its C to the face's Mo", "shortest_distances_Å": {"its O to the face's Mo": 1.88, "its Mo to the face's Mo": 2.73}, "height_of_its_Mo_above_the_undisturbed_layer's_highest_heavy_atom_Å": -2.4, "bader_charge_of_the_bound_molecule_e": -2.5, "notes": ["In optB88-vdW the atoms' moments differ much from r²SCAN+rVV10's in the bound precursor.", "In rev-vdW-DF2 the atoms' moments differ much from r²SCAN+rVV10's in the bound precursor."]}, "reactions": [{"sort": "scission of one of its C–H bonds", "equation": "MoO₂(acac)₂ → C₁₀H₁₃MoO₆* + H*, by C–H scission", "outcome": "DFT converged a saddle, which in the learned potential leads from the whole precursor to the products. On the way in between the inhibitors, the potential found no hump that lay above both its own top of the reaction and a level 1.1 eV under the gas.", "values": [{"quantity": "energy of the saddle, from the layer and the gas apart", "eV": {"r²SCAN+rVV10": -5.53, "optB88-vdW": -4.99, "rev-vdW-DF2": -4.92}, "agreement": "The slab's 3 methods with dispersion agree on the sign, and span 0.61 eV, or 11% of r²SCAN+rVV10's value."}, {"quantity": "barrier, from the bound precursor to the saddle", "eV": {"r²SCAN+rVV10": 0.19, "optB88-vdW": 0.22, "rev-vdW-DF2": 0.19}, "agreement": "The slab's 3 methods with dispersion span 0.03 eV, or 16% of r²SCAN+rVV10's value."}, {"quantity": "that top less the same reaction's on the clean face, each from its own reactants apart, in its own cell and at its own best site, which needn't be the same one", "eV": {"r²SCAN+rVV10": 1.0, "optB88-vdW": 0.75, "rev-vdW-DF2": 0.91}, "agreement": "The slab's 3 methods with dispersion agree on the sign, and span 0.25 eV, or 25% of r²SCAN+rVV10's value."}, {"quantity": "reaction energy with all the products on the surface, from the layer and the gas apart", "eV": {"r²SCAN+rVV10": -6.22, "optB88-vdW": -5.64, "rev-vdW-DF2": -5.53}, "agreement": "The slab's 3 methods with dispersion agree on the sign, and span 0.69 eV, or 11% of r²SCAN+rVV10's value."}], "notes": ["In optB88-vdW the atoms' moments differ much from r²SCAN+rVV10's in the reaction's top and the products on the surface.", "In rev-vdW-DF2 the atoms' moments differ much from r²SCAN+rVV10's in the reaction's top and the products on the surface."], "states": [{"state": "the reaction's top", "energy_eV": -5.53, "lengths_Å": {"C153–H161": 1.47, "H161–Mo68": 1.81, "C153–Mo68": 2.35}, "height_of_its_Mo_above_the_undisturbed_layer's_highest_heavy_atom_Å": -2.4, "bonded_neighbours_Å": {"Mo68": "H161 1.81, C153 2.35, C152 2.42, 10 Mo at 2.67 to 3.18", "C153": "H159 1.09, H160 1.09, C152 1.46, Mo68 2.35", "H161": "Mo68 1.81"}, "bader_charges_e": {"Mo68": 0.24, "C153": -0.13, "H161": -0.18}, "moments_muB": {"cell": 0.78, "Mo68": -0.01, "C153": 0.0, "H161": 0.0}, "work_function_eV": 2.77, "dipole_e_Å": 1.77}, {"state": "the products on the surface", "energy_eV": -6.22, "lengths_Å": {"C153–H161": 2.42, "H161–Mo68": 1.91, "C153–Mo68": 2.28}, "height_of_its_Mo_above_the_undisturbed_layer's_highest_heavy_atom_Å": -2.4, "bonded_neighbours_Å": {"Mo68": "H161 1.91, C153 2.28, C152 2.59, 10 Mo at 2.70 to 3.19", "C153": "H160 1.08, H159 1.08, C152 1.42, Mo68 2.28", "H161": "Mo68 1.91, Mo88 1.94, Mo86 1.99"}, "bader_charges_e": {"Mo68": 0.37, "C153": -0.19, "H161": -0.47}, "moments_muB": {"cell": 0.83, "Mo68": -0.01, "C153": 0.0, "H161": 0.0}, "work_function_eV": 2.79, "dipole_e_Å": 1.75}], "positions_Å": {"the reaction's top": "Mo68 4.20 11.28 12.68; Mo69 3.81 8.64 12.65; Mo70 3.49 5.92 12.86; Mo72 1.49 10.78 12.74; Mo73 1.18 8.17 12.56; Mo74 0.73 5.41 12.67; Mo78 -1.51 7.57 12.76; Mo131 2.08 7.30 14.98; O132 0.25 7.00 13.93; O133 3.53 5.96 14.73; C134 4.20 7.31 18.88; C135 3.12 6.98 17.88; O136 3.23 7.56 16.77; C137 2.11 6.08 18.24; C138 1.08 5.68 17.38; C139 -0.06 4.87 17.94; O140 0.97 5.99 16.15; H141 5.10 6.75 18.62; H142 4.44 8.37 18.82; H143 3.91 7.04 19.90; H144 2.10 5.69 19.25; H145 -0.87 5.56 18.18; H146 0.22 4.34 18.84; H147 -0.43 4.18 17.18; C148 0.15 10.75 16.82; C149 1.02 9.99 15.87; O150 0.91 8.73 15.95; C151 1.92 10.70 15.05; C152 3.26 10.22 14.64; C153 4.38 11.08 15.01; O154 3.53 8.86 14.69; H155 -0.89 10.44 16.73; H156 0.24 11.83 16.70; H157 0.47 10.48 17.83; H158 1.94 11.76 15.28; H159 5.23 10.51 15.38; H160 4.12 11.90 15.67; H161 5.10 11.96 14.09"}}], "not_searched": ["No further reaction was searched, since in the learned potential the precursor reacts freely with the face itself."], "note_on_the_rates": "The bound precursor hardly leaves at these temperatures, so its metal is taken up however slowly it then reacts.", "rates": {"celsius": [150, 250, 350], "gas_pressure_Pa": 10, "log10_collisions_with_a_site_per_second": [4.2, 4.1, 4.1], "the_whole_molecule": {"vibrations": "estimated", "entropy_of_adsorption_J_per_mol_K_at_250_C_and_1_bar": -287, "desorption": {"log10_prefactor_per_second_at_250_C": 22.9, "arrhenius_activation_energy_eV_at_250_C": {"r²SCAN+rVV10": 5.68, "rev-vdW-DF2": 5.06, "optB88-vdW": 5.16}, "log10_rate_constant_per_second": {"r²SCAN+rVV10": [-44.8, -31.8, -23.0], "rev-vdW-DF2": [-37.4, -25.8, -18.0], "optB88-vdW": [-38.6, -26.9, -18.9], "spread": [7.4, 6.0, 5.0]}}, "log10_share_of_sites_taken_if_it_did_not_react": {"r²SCAN+rVV10": [0.0, 0.0, 0.0], "rev-vdW-DF2": [0.0, 0.0, 0.0], "optB88-vdW": [0.0, 0.0, 0.0], "spread": [0.0, 0.0, 0.0]}}, "reactions": [{"equation": "MoO₂(acac)₂ → C₁₀H₁₃MoO₆* + H*, by C–H scission", "vibrations": "estimated", "over_its_transition_state_from_the_bound_molecule": {"log10_prefactor_per_second_at_250_C": 12.8, "arrhenius_activation_energy_eV_at_250_C": {"r²SCAN+rVV10": 0.07, "rev-vdW-DF2": 0.07, "optB88-vdW": 0.11}, "log10_rate_constant_per_second": {"r²SCAN+rVV10": [11.9, 12.1, 12.2], "rev-vdW-DF2": [12.0, 12.1, 12.2], "optB88-vdW": [11.5, 11.7, 11.9], "spread": [0.5, 0.4, 0.3]}}, "log10_reverse_rate_constant_per_second": {"r²SCAN+rVV10": [4.8, 6.3, 7.3], "rev-vdW-DF2": [5.7, 7.0, 8.0], "optB88-vdW": [5.3, 6.7, 7.7], "spread": [0.9, 0.7, 0.7]}, "log10_chance_that_a_colliding_molecule_reacts_before_it_leaves": {"r²SCAN+rVV10": [0.0, 0.0, 0.0], "rev-vdW-DF2": [0.0, 0.0, 0.0], "optB88-vdW": [0.0, 0.0, 0.0], "spread": [0.0, 0.0, 0.0]}, "log10_rate_per_site_per_second": {"r²SCAN+rVV10": [4.2, 4.1, 4.1], "rev-vdW-DF2": [4.2, 4.1, 4.1], "optB88-vdW": [4.2, 4.1, 4.1], "spread": [0.0, 0.0, 0.0]}}]}}, "run_times": ["annealing of the layer with the learned potential PET-MAD and D3(BJ), 2 runs (130 to 151 atoms): 316 to 1,218 s each on 16 vCPUs (AMD EPYC, Intel Xeon).", "search for the precursor's poses on the layer with the learned potential PET-MAD and D3(BJ), 2 runs (161 to 182 atoms): 872 to 1,020 s each on 16 vCPUs (AMD EPYC, Intel Xeon).", "search for the precursor's reaction in the layer with the learned potential PET-MAD and D3(BJ), 4 runs (161 to 182 atoms): 2,236 to 4,360 s each on 16 vCPUs (AMD EPYC, Intel Xeon).", "r²SCAN+rVV10 relaxation of a molecule in the DFT code, with the learned potential PET-MAD choosing the steps (31 atoms): 45 s on 16 vCPUs (AMD EPYC).", "r²SCAN+rVV10 single point of a molecule in the DFT code, with a search for lower electronic states (31 atoms): 78 s on 16 vCPUs (AMD EPYC).", "r²SCAN+rVV10 relaxation, with the learned potential PET-MAD choosing the steps, 15 runs (130 to 182 atoms): 107 to 2,218 s each on 16 vCPUs (AMD EPYC, Intel Xeon).", "anneals by molecular dynamics, and relaxations with a learned potential, and not DFT, 7 runs (161 to 182 atoms): 120 to 209 s each on one shared H100.", "r²SCAN+rVV10 single point, with a search for lower electronic states, 10 runs (130 to 182 atoms): 1,128 to 5,146 s each on 16 vCPUs (AMD EPYC, Intel Xeon).", "r²SCAN+rVV10 relaxation, with the learned potential PET-MAD choosing the steps, 4 runs (161 to 182 atoms): 1,029 to 1,849 s each on 32 vCPUs (Intel Xeon).", "r²SCAN+rVV10 single point, with a search for lower electronic states, 6 runs (161 to 182 atoms): 476 to 1,647 s each on 32 vCPUs (AMD EPYC, Intel Xeon).", "r²SCAN+rVV10 search for a saddle in the DFT code, with the learned potential PET-MAD choosing the steps, 6 runs (161 to 182 atoms): 390 to 5,576 s each on 16 vCPUs (AMD EPYC, Intel Xeon).", "r²SCAN+rVV10 search for a saddle in the DFT code, with the learned potential PET-MAD choosing the steps, 2 runs (161 to 182 atoms): 784 to 4,062 s each on 32 vCPUs (Intel Xeon).", "rev-vdW-DF2 single point, with a search for lower electronic states, 4 runs (130 to 182 atoms): 480 to 2,538 s each on 16 vCPUs (AMD EPYC, Intel Xeon).", "optB88-vdW single point, with a search for lower electronic states, 4 runs (130 to 182 atoms): 567 to 2,088 s each on 16 vCPUs (AMD EPYC, Intel Xeon).", "rev-vdW-DF2 single point of a molecule in the DFT code, with a search for lower electronic states (31 atoms): 27 s on 16 vCPUs (AMD EPYC).", "optB88-vdW single point of a molecule in the DFT code, with a search for lower electronic states (31 atoms): 25 s on 16 vCPUs (AMD EPYC).", "rev-vdW-DF2 single point, with a search for lower electronic states, 6 runs (161 to 182 atoms): 289 to 1,351 s each on 32 vCPUs (AMD EPYC, Intel Xeon).", "optB88-vdW single point, with a search for lower electronic states, 6 runs (161 to 182 atoms): 228 to 1,197 s each on 32 vCPUs (AMD EPYC, Intel Xeon)."]}